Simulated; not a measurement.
{"formula": "AgMg2GeSe4", "space_group": "I-42m", "property": "plasma frequency and Fermi velocity", "method": {"name": "r²SCAN+rVV10", "program": "The DFT code and BoltzTraP2 26.3.1", "known_error": "In our tests on 28 metals, its plasma frequencies missed the measured ones by 13% in the median and were mostly too high, most of all in the magnets Fe and FeSn, at 1.7 and 2.6 times the measured."}, "notes": ["BoltzTraP2 interpolated the bands from 288 irreducible k-points. The sums over the Fermi surface are at 300 K, without spin–orbit coupling. The plasma frequency is Drude's, unscreened. All electrons are taken to have one mean free path λ, which isn't calculated. Correlations that make electrons heavier are left out.", "These are the figures of the magnetic order that is given, and can change much with that order."], "caution": "The crystal's structure or ground state is in some doubt; see the notes after the results.", "values": {"plasma_frequency_eV": 1.33, "rms_fermi_velocity_1e5_m_per_s": 2.3, "resistivity_times_mean_free_path_1e-16_ohm_m2": 68.5, "lowest_plasma_frequency_eV": 0.88, "highest_plasma_frequency_eV": 1.51, "resistivity_times_mean_free_path_along_best_axis_1e-16_ohm_m2": 54.5, "resistivity_times_mean_free_path_along_worst_axis_1e-16_ohm_m2": 141, "spin_polarisation_of_current_percent": -15}, "structure": {"cell": {"a": 6.056, "c": 11.479}, "sites": [["Ag", "2a", 0, 0, 0], ["Mg", "4d", 0, 0.5, 0.25], ["Ge", "2b", 0, 0, 0.5], ["Se", "8i", 0.2427, 0.2427, 0.3741]], "relaxed_in": "r²SCAN+rVV10", "starting_structure": "a calculated one from the Alexandria database"}, "ground_state": {"method": "r²SCAN+rVV10", "program": "dft", "energy_above_hull_meV_per_atom": 138, "magnetic_order": "ferromagnetic", "kind_of_order_is_decided_in_this_method": false}, "notes_on_the_results": {"notes": ["The plasma frequency is 1.51 eV in the ab plane and 0.88 along c, with a root mean square of 1.33.", "The resistivity times λ is 54.5 × 10⁻¹⁶ Ω m² in the ab plane and 141 along c, with a harmonic mean of 68.5.", "The mean plasma frequency is 0.87 eV for the majority spin and 1.01 eV for the minority spin, which add in squares. In these sums the two spins have 0.18 and 0.15 states per eV and atom, with root-mean-square velocities of 2.02 and 2.60 × 10⁵ m/s. With one relaxation time, the current's spin polarisation is 15%, in favour of the minority spin.", "The remaining notes are on the crystal's structure and ground state.", "The magnetic order is undecided, since the lowest states are too close to rank with confidence. DFT often gives a metal weak moments that the real one lacks, so this one's may not be real."]}, "run_times": {"this_property": ["r²SCAN+rVV10 single point with band energies, 5 runs (8 atoms, 432 k-points, spin-polarised): from 15 s (bands at 46 k-points) to 49 s (bands at 320 k-points) on 16 vCPUs (AMD EPYC), summing to 3.0 min.", "BoltzTraP2, band interpolation and Boltzmann transport, 3 runs (8 atoms, 2 bands): from 2 s (46 irreducible k-points) to 3 s (288 irreducible k-points) on 4 vCPUs (Intel Xeon), summing to 7 s.", "Together these used 49 vCPU-minutes."]}}